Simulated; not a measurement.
{"formula": "VCrMn2", "space_group": "P4/mmm", "property": "magnetocrystalline anisotropy and orbital moments", "method": {"name": "r²SCAN with spin–orbit coupling, in the projected form, by second variation, summed by tetrahedra, without the spins' canting", "program": "dft", "known_error": "On 20 ferromagnetic metals in our tests, given their measured structures and orders, it had the measured easy direction for 16 and the anisotropy constant within a factor of two for 10, but another order can reverse its sign. r²SCAN has no unique form for spins that can tilt. On 60 random magnets with small cells, in the DFT code but with smearing, older PAW data and coarser k-meshes, the spin–orbit part in its multicollinear form, which we trust less, differed from the projected form's by a median of 21%, and had the other sign for 6."}, "notes": ["In the calculated order, spins are opposed in all of the Cr–Mn pairs at 2.62 Å and in all of the Mn–V pairs at 2.62 Å. The real crystal's pattern can be another.", "The anisotropy is for 0 K, and includes the dipolar energy. We haven't tested the orbital moments against measurements.", "The remaining notes are on the crystal's structure and ground state.", "r²SCAN can give a metal moments that are too large, or that the real one lacks, and can choose the wrong order.", "r²SCAN's large moments on Mn made several metals' volumes over 5% too large in our tests."], "caution": "Some of these results are doubtful; see the notes after them.", "structure": {"cell": {"a": 4.278, "c": 3.021}, "sites": [["V", "1a", 0, 0, 0], ["Cr", "1c", 0.5, 0.5, 0], ["Mn", "2e", 0, 0.5, 0.5]], "relaxed_in": "r²SCAN", "starting_structure": "a calculated one from the Alexandria database"}, "values": {"anisotropy_constant_MJ_per_m3": -0.012, "anisotropy_energy_meV_per_magnetic_atom": -0.0011, "easy_plane_at_right_angles_to": "c", "direction_is_clear_of_the_k_point_error": true, "field_that_turns_it_out_of_the_plane_T": 0.15, "spin_magnetisation_T": 0.21, "orbital_moments_μB": {"spins along c": {"V": -0.021, "Cr": -0.015, "Mn": 0.008}, "spins along a": {"V": -0.022, "Cr": -0.015, "Mn": 0.008}}}, "ground_state": {"method": "r²SCAN", "program": "dft", "energy_above_hull_meV_per_atom": 0, "magnetic_order": "ferrimagnetic"}, "notes_on_the_results": {"notes": ["Spin–orbit coupling is added to the collinear state by second variation. In r²SCAN the spin moments within atomic spheres are V −2.14, Cr −2.92, Mn 3.35 μB. The magnetic atoms are taken to be those of V, Cr and Mn.", "The spins lie in the plane at right angles to c. Along c they cost 0.0011 meV per magnetic atom more, so K = −0.0123 MJ/m³, to within about 0.0050 from the k-points and how they are summed.", "In meV per magnetic atom, the energy along a less that along c is made of −0.0014 from spin–orbit coupling in second variation with smearing, −0.0002 from removing the smearing and +0.0006 from the dipolar fields between the atoms (without a sample's shape). Half the change in each element's spin–orbit energy is V −0.0028, Cr +0.0049, Mn −0.0034. That splits what two elements cause together equally between them, and would add up to the first part if second order were exact.", "Orbital moments are means over a site's atoms, projected on orthogonalised (Löwdin) atomic orbitals, in second variation, and positive where parallel to the atom's spin.", "As a magnet it has no easy axis, and so no magnetic hardness.", "The elements' parts nearly cancel, so second variation may be far off a self-consistent result.", "The dipolar part is summed over the spin density of the run without spin–orbit coupling. It leaves out each atom's field on itself, taking an atom to be all the points that lie nearest to it. With touching spheres as the atoms, it would be +0.0004 meV per magnetic atom, in place of +0.0006.", "In its projected form, r²SCAN sees the spin density only along the direction that is being tested, so a tilt of the spins away from that direction has no exchange field. Symmetry lets the spins cant when they lie along some of these directions. The projected form leaves out the energy of that canting, which can exceed the whole anisotropy, and reverse its sign.", "The finest k-mesh has 5,488 points. The directions' energies are summed on it by tetrahedra, which have no smearing but converge more slowly with the k-mesh. The density, the spin and orbital moments and the elements' shares have a Gaussian smearing of 0.1 eV. The PAW data and the cutoff, of 528 eV, are the defaults of the DFT code."]}, "run_times": {"this_property": ["r²SCAN single point (4 atoms, 686 k-points, spin-polarised): 19 s on 4 vCPUs (Intel Xeon).", "NumPy and SciPy, dipolar sum over the spin density: 2 s on 4 vCPUs (Intel Xeon).", "r²SCAN single point with force-theorem magnetic anisotropy, continued from the converged state (4 atoms, 686 k-points, 5,488-point k-mesh for the non-self-consistent bands, spin-polarised): 2.2 min on 4 vCPUs (Intel Xeon).", "Together these used 10 vCPU-minutes."]}}